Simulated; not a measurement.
{"formula": "Al2O3", "crystal": "Al2O3", "space_group": "R-3c", "property": "how much a point defect lowers the lattice thermal conductivity", "of": {"defect": "Sb on Al's site", "site": "12c (0, 0, 0.1482)", "charge": 2, "unpaired_electrons": 0, "guest's_distance_from_that_site_in_r²SCAN_Å": 0.0, "masses_amu": {"Sb": 121.8, "Al": 27.0}, "1e20_per_cm3_as_percent_of_the_atoms": 0.085}, "series": ["Defects on Al's site in Al2O3, at a charge of +2, as scatterers of heat", "Sb on Al's site in Al2O3, at each charge, as a scatterer of heat", "Sb on Al's site in different crystals, at a charge of +2, as a scatterer of heat"], "method": {"programs": "VASP 6.6.1 for the forces, phono3py 4.13 for three-phonon scattering and the Boltzmann equation, FourPhonon 1.3 for four-phonon scattering, and our own scripts for the sum over the three lowest branches, isotope scattering (by Tamura's formula), relaxations, force constants and T-matrix", "steps": ["The defect's spin and starting structure were taken from a separate search of ours in VASP, among several structures. By that search's energies in r²SCAN, set against HSE06's band edges, this is its stable charge for Fermi levels from 0 to 4.23 eV above the valence-band top, in a gap of 8.11 eV.", "It was relaxed in r²SCAN in supercells of 80 and 160 sites, and from r²SCAN's structure in HSE06 and in PBEsol in 80, each at that method's own lattice constants, in a uniform background charge. Its distances and stretching constants are given for the large supercell in r²SCAN, and for the small one in the other two.", "In each of those, force constants were calculated for the guest and its first neighbours, and for any far-moved or spin-bearing atoms and their neighbours, by moves of ±0.02 Å, with symmetry used for equivalent atoms. In r²SCAN's small supercell that was done for the nearest 11 atoms, out to about the second neighbours, and every method takes the outer ones' part from there. HSE06 and PBEsol take the change from the small supercell to the large one from r²SCAN. Further out, to about 8 Å, the change in the force constants comes from the defect's strain and the pure crystal's third-order constants.", "Each phonon's rate of scattering is the T-matrix's, which holds to all orders for one defect in an endless crystal (after Mingo and others, 2010). It's averaged over the defect's orientations, multiplied by the concentration, and added to the phonon's other rates. A rate that is given for a frequency is a weighted mean over the phonons within about 12% of it, each scaled to it as the fourth power (or within about 20% and as the square, for the pure crystal's). So near a sharp resonance it can be far from the rate at that very frequency. Mass and bonds interfere, so their separate parts don't add up to the whole. A resonance here is a frequency at which one scattering channel's phase shift rises through an odd multiple of π/2, where that channel scatters as strongly as it can. It may be sharp or very broad, and is counted only if the shift goes on by at least 0.1π before it falls back. The shifts are found with the crystal's spectrum smoothed over about 0.2% of its highest frequency, so a resonance that needs a sharper feature of that spectrum, such as a flat band's edge, isn't counted. In 200 tests on coarser grids of frequencies and wavevectors, 96% gave the same result within 3%. In the others the lowest resonance moved by up to 60%, or was found on only one grid.", "The pure crystal was relaxed in each method, at 0 K and with no thermal expansion. HSE06's was relaxed in r²SCAN with the hybrid's change in the forces and stress added, as found in a supercell of 80 atoms.", "Its harmonic force constants come from moving each atom by ±0.02 Å, in r²SCAN in a supercell of 160 atoms. HSE06's and PBEsol's are those, plus the method's own difference from r²SCAN in 80 atoms. Each supercell has one k-point, away from Γ, and a cutoff of 420 eV. The dipoles' long-range part has VASP's Born charges in PBEsol, and the electronic permittivity in r²SCAN from our DFT code. It's multiplied by 1.01 in HSE06 and 0.92 in PBEsol, as fitted to their distant force constants.", "Its third- and fourth-order constants were fitted to the forces in small, randomly shaken supercells, in r²SCAN and in PBEsol. HSE06 has no fit of its own. It takes r²SCAN's, with the third order multiplied by 0.99, the ratio of the two methods' cubic forces in one shaken supercell.", "The conductivity is the lattice's alone, with three-phonon, four-phonon and natural isotope scattering, and is a mean over directions unless one is named. Relaxation times were summed over a mesh of 2,535 wavevectors, except in the three lowest branches, which our own script summed over 6,000 distinct ones that crowd towards Γ. There the three- and four-phonon rates are interpolated, with the three-phonon ones near Γ calculated on meshes two and four times as fine. For longer waves than were calculated, both are taken to fall as the square of the frequency. What the full solution of the Boltzmann equation adds to the relaxation times' result was taken from a mesh of 441 wavevectors, and the tunnelling between branches was added."], "known_error": "This method missed our pass mark against measurements at 300 K. For 11 impurities that give few free carriers, r²SCAN's added thermal resistivity is typically off by a factor of 1.6, either way, where the mark was 1.5. The worst three are off by 2.5 to 3, and the conductivity itself typically by 22%. Of 21 pairs of their samples that differ clearly, 15 are in the right order. A twelfth impurity gave no result. No oxide is in that check. It's much worse for dopants that give free carriers. For five in Si, 3C-SiC and GaN, the measured added resistivity is typically four times r²SCAN's, and can be far more, probably because the carriers' own scattering is left out. So these values aren't those of a crystal with that many free carriers. The change in the force constants is cut off beyond the nearest atoms, in every method alike. Against r²SCAN's own forces for a frozen sound wave, on ten dopants, that put the bonds' part of the scattering off by about 10% in the middle of the acoustic band, and by a typical factor of 1.5 (2.7 at worst) at the lowest frequencies tested, either way. Against published calculations of 12 defects, r²SCAN's added resistivity is within 40% for nine. For three shallow dopants it's about two to four times smaller than theirs, which we haven't explained."}, "results": {"r²SCAN": {"mean_conductivity_at_300_K_without_free_carriers_W_per_m_K": {"pure": 38.8, "1e17 per cm³": 38.8, "1e18 per cm³": 38.6, "1e19 per cm³": 36.9, "1e20 per cm³": 28.3, "1e21 per cm³": 14.0}, "defects_per_cm3_that_lower_it_by": {"a tenth": 2.3e+19, "half": 3.9e+20}, "with_1e20_defects_per_cm3": {"fall_at_300_K_percent": 27, "added_thermal_resistivity_at_300_K_m_K_per_kW": 9.6, "conductivity_at_300_K_with_part_of_the_scattering_W_per_m_K": {"the change of mass alone": 29.7, "the change of the bonds alone": 35.1}, "other_conductivities_W_per_m_K": {"across c, at 300 K": {"pure": 38.9, "with_defects": 28.6}, "along c, at 300 K": {"pure": 38.7, "with_defects": 27.6}, "at 200 K": {"pure": 76.0, "with_defects": 45.8}, "at 400 K": {"pure": 26.5, "with_defects": 21.1}, "at 600 K": {"pure": 16.7, "with_defects": 14.5}, "with boundaries that limit free paths to 20 nm, at 300 K": {"pure": 13.3, "with_defects": 10.7}, "with boundaries that limit free paths to 100 nm, at 300 K": {"pure": 22.5, "with_defects": 16.3}, "with boundaries that limit free paths to 1000 nm, at 300 K": {"pure": 32.2, "with_defects": 22.5}}, "below_which_half_of_the_heat_is_carried_by_relaxation_times_at_300_K": {"frequency_THz": {"pure": 5.1}, "free_path_nm": {"pure": 53}}, "mean_scattering_rates_of_phonons_at_300_K_per_ns": {"2 THz": {"by_the_defects": 1.3, "by_their_mass_alone": 1.2, "by_their_bonds_alone": 0.19, "in_the_pure_crystal": 33}, "3 THz": {"by_the_defects": 9.7, "by_their_mass_alone": 11, "by_their_bonds_alone": 1.1, "in_the_pure_crystal": 75}, "4 THz": {"by_the_defects": 64, "by_their_mass_alone": 100, "by_their_bonds_alone": 3.9, "in_the_pure_crystal": 130}, "6 THz": {"by_the_defects": 220, "by_their_mass_alone": 150, "by_their_bonds_alone": 26, "in_the_pure_crystal": 260}, "8 THz": {"by_the_defects": 130, "by_their_mass_alone": 78, "by_their_bonds_alone": 75, "in_the_pure_crystal": 360}, "12 THz": {"by_the_defects": 160, "by_their_mass_alone": 43, "by_their_bonds_alone": 140, "in_the_pure_crystal": 350}}}, "lowest_resonance": {"frequency_THz": 5.3}, "the_guest's_neighbours": [{"to": "3 O", "distance_Å": 1.93, "stretching_constant_eV_per_Å2": 18.3}, {"to": "3 O", "distance_Å": 2.0, "stretching_constant_eV_per_Å2": 11.1}], "Al's_neighbours_in_the_pure_crystal": [{"to": "3 O", "distance_Å": 1.85, "stretching_constant_eV_per_Å2": 6.7}, {"to": "3 O", "distance_Å": 1.97, "stretching_constant_eV_per_Å2": 1.5}], "principal_stiffnesses_against_moving_that_atom_alone_eV_per_Å2": {"Sb": [43.2, 48.6, 48.6], "Al in the pure crystal": [20.3, 23.0, 23.0]}}, "HSE06": {"mean_conductivity_at_300_K_without_free_carriers_W_per_m_K": {"pure": 36.7, "1e17 per cm³": 36.7, "1e18 per cm³": 36.5, "1e19 per cm³": 35.0, "1e20 per cm³": 27.1, "1e21 per cm³": 13.6}, "defects_per_cm3_that_lower_it_by": {"a tenth": 2.5e+19, "half": 4.2e+20}, "with_1e20_defects_per_cm3": {"fall_at_300_K_percent": 26, "added_thermal_resistivity_at_300_K_m_K_per_kW": 9.7, "conductivity_at_300_K_with_part_of_the_scattering_W_per_m_K": {"the change of mass alone": 28.3, "the change of the bonds alone": 33.4}, "other_conductivities_W_per_m_K": {"across c, at 300 K": {"pure": 36.7, "with_defects": 27.3}, "along c, at 300 K": {"pure": 36.6, "with_defects": 26.5}, "at 200 K": {"pure": 71.3, "with_defects": 43.8}, "at 400 K": {"pure": 25.2, "with_defects": 20.3}, "at 600 K": {"pure": 15.9, "with_defects": 13.9}, "with boundaries that limit free paths to 20 nm, at 300 K": {"pure": 12.9, "with_defects": 10.5}, "with boundaries that limit free paths to 100 nm, at 300 K": {"pure": 21.5, "with_defects": 15.8}, "with boundaries that limit free paths to 1000 nm, at 300 K": {"pure": 30.5, "with_defects": 21.7}}, "below_which_half_of_the_heat_is_carried_by_relaxation_times_at_300_K": {"frequency_THz": {"pure": 5.1}, "free_path_nm": {"pure": 51}}, "mean_scattering_rates_of_phonons_at_300_K_per_ns": {"2 THz": {"by_the_defects": 1.3, "by_their_mass_alone": 1.3, "by_their_bonds_alone": 0.2, "in_the_pure_crystal": 35}, "3 THz": {"by_the_defects": 10, "by_their_mass_alone": 12, "by_their_bonds_alone": 1.2, "in_the_pure_crystal": 80}, "4 THz": {"by_the_defects": 66, "by_their_mass_alone": 110, "by_their_bonds_alone": 4.2, "in_the_pure_crystal": 140}, "6 THz": {"by_the_defects": 210, "by_their_mass_alone": 140, "by_their_bonds_alone": 28, "in_the_pure_crystal": 280}, "8 THz": {"by_the_defects": 130, "by_their_mass_alone": 75, "by_their_bonds_alone": 77, "in_the_pure_crystal": 380}, "12 THz": {"by_the_defects": 160, "by_their_mass_alone": 41, "by_their_bonds_alone": 140, "in_the_pure_crystal": 380}}}, "lowest_resonance": {"frequency_THz": 5.3}, "the_guest's_neighbours": [{"to": "3 O", "distance_Å": 1.92, "stretching_constant_eV_per_Å2": 18.9}, {"to": "3 O", "distance_Å": 1.99, "stretching_constant_eV_per_Å2": 11.4}], "Al's_neighbours_in_the_pure_crystal": [{"to": "3 O", "distance_Å": 1.85, "stretching_constant_eV_per_Å2": 6.4}, {"to": "3 O", "distance_Å": 1.97, "stretching_constant_eV_per_Å2": 1.4}], "principal_stiffnesses_against_moving_that_atom_alone_eV_per_Å2": {"Sb": [44.7, 50.0, 50.0], "Al in the pure crystal": [19.9, 22.7, 22.7]}}, "PBEsol": {"mean_conductivity_at_300_K_without_free_carriers_W_per_m_K": {"pure": 35.9, "1e17 per cm³": 35.9, "1e18 per cm³": 35.7, "1e19 per cm³": 34.2, "1e20 per cm³": 26.4, "1e21 per cm³": 13.2}, "defects_per_cm3_that_lower_it_by": {"a tenth": 2.4e+19, "half": 4.1e+20}, "with_1e20_defects_per_cm3": {"fall_at_300_K_percent": 27, "added_thermal_resistivity_at_300_K_m_K_per_kW": 10, "conductivity_at_300_K_with_part_of_the_scattering_W_per_m_K": {"the change of mass alone": 27.6, "the change of the bonds alone": 32.7}, "other_conductivities_W_per_m_K": {"across c, at 300 K": {"pure": 36.1, "with_defects": 26.8}, "along c, at 300 K": {"pure": 35.5, "with_defects": 25.5}, "at 200 K": {"pure": 69.5, "with_defects": 42.5}, "at 400 K": {"pure": 24.7, "with_defects": 19.8}, "at 600 K": {"pure": 15.6, "with_defects": 13.5}, "with boundaries that limit free paths to 20 nm, at 300 K": {"pure": 12.7, "with_defects": 10.3}, "with boundaries that limit free paths to 100 nm, at 300 K": {"pure": 21.2, "with_defects": 15.5}, "with boundaries that limit free paths to 1000 nm, at 300 K": {"pure": 29.9, "with_defects": 21.2}}, "below_which_half_of_the_heat_is_carried_by_relaxation_times_at_300_K": {"frequency_THz": {"pure": 5.0}, "free_path_nm": {"pure": 49}}, "mean_scattering_rates_of_phonons_at_300_K_per_ns": {"2 THz": {"by_the_defects": 1.5, "by_their_mass_alone": 1.4, "by_their_bonds_alone": 0.19, "in_the_pure_crystal": 36}, "3 THz": {"by_the_defects": 12, "by_their_mass_alone": 13, "by_their_bonds_alone": 1.1, "in_the_pure_crystal": 81}, "4 THz": {"by_the_defects": 88, "by_their_mass_alone": 140, "by_their_bonds_alone": 4.0, "in_the_pure_crystal": 140}, "6 THz": {"by_the_defects": 170, "by_their_mass_alone": 120, "by_their_bonds_alone": 30, "in_the_pure_crystal": 280}, "8 THz": {"by_the_defects": 120, "by_their_mass_alone": 72, "by_their_bonds_alone": 79, "in_the_pure_crystal": 360}, "12 THz": {"by_the_defects": 150, "by_their_mass_alone": 39, "by_their_bonds_alone": 140, "in_the_pure_crystal": 380}}}, "lowest_resonance": {"frequency_THz": 5.1}, "the_guest's_neighbours": [{"to": "3 O", "distance_Å": 1.94, "stretching_constant_eV_per_Å2": 17.2}, {"to": "3 O", "distance_Å": 2.01, "stretching_constant_eV_per_Å2": 10.2}], "Al's_neighbours_in_the_pure_crystal": [{"to": "3 O", "distance_Å": 1.86, "stretching_constant_eV_per_Å2": 6.4}, {"to": "3 O", "distance_Å": 1.97, "stretching_constant_eV_per_Å2": 1.6}], "principal_stiffnesses_against_moving_that_atom_alone_eV_per_Å2": {"Sb": [40.1, 45.5, 45.5], "Al in the pure crystal": [19.0, 21.7, 21.7]}}}, "agreement": "At 300 K, 1e20 of these defects per cm³ lower the mean conductivity by 27% in r²SCAN, 26% in HSE06 and 27% in PBEsol. So the methods agree closely on the added resistivity, whose largest value is 1.04 times the smallest. Beside that of the Al that it replaces, the guest's mean stiffness is 112% higher in r²SCAN, 122% higher in HSE06 and 110% higher in PBEsol. In every method the change of mass alone scatters more than that of the bonds. The lowest resonance is at 5.3 THz in r²SCAN, 5.3 THz in HSE06 and 5.1 THz in PBEsol.", "structure": {"host": {"cell_in_Å": {"r²SCAN": {"a": 4.754, "c": 12.98}, "HSE06": {"a": 4.751, "c": 12.973}, "PBEsol": {"a": 4.773, "c": 13.008}}, "sites_in_r²SCAN": [["Al", "12c", 0.0, 0.0, 0.1482], ["O", "18e", 0.3063, 0.0, 0.25]], "starting_structure": "a measured one from the Crystallography Open Database"}, "the_guest's_place_in_r²SCAN_as_fractions_of_the_cell": [0.0, 0.0, 0.149], "nearby_atoms_in_r²SCAN_in_Å_from_the_guest_with_x_along_a_and_y_in_the_plane_of_a_and_b": [["Sb", 0.0, 0.0, 0.0], ["O", 0.93, 1.45, -0.86], ["O", -1.72, 0.09, -0.86], ["O", 0.79, -1.53, -0.86], ["O", 1.49, 0.04, 1.34], ["O", -0.78, 1.27, 1.34], ["O", -0.71, -1.31, 1.34], ["Al", 0.0, 0.0, 2.81], ["Al", -2.49, 1.43, 0.48], ["Al", 0.01, -2.87, 0.48], ["Al", 2.48, 1.44, 0.48]]}, "notes": {"on all the methods": ["These values are for this defect alone, spread at random, with no clusters or precipitates. The higher concentrations may be far more than the crystal can dissolve.", "A charged defect comes with free carriers or with other defects that balance its charge, and their own scattering is left out, as is any heat that carriers conduct. For a shallow dopant, the free carriers can scatter more than the dopant does.", "The charge's pull on the ions is included only within the supercell. In 16 tests in r²SCAN, carrying it on to 11 Å by Coulomb's law typically raised the added resistivity by about 10% (from −4 to +21%), so it's probably a little low here, unless other charges screen that pull. The rates at the lowest frequencies typically rose by half, and at most nearly threefold, while some others fell. In 56 more tests it moved the lowest resonance by over 10% in about a tenth, and at most by a factor of two.", "Spin–orbit coupling is left out.", "In r²SCAN, the added resistivity at 1e20 per cm³ changes by 0.33% without the finest mesh of wavevectors, by relaxation times, and by 1.4% if the second neighbours' own force constants come from the strain alone.", "One of the pure crystal's shear moduli can be found from its long waves in two ways, which elasticity requires to agree. As speeds of sound, they differ by 7% in r²SCAN, probably from errors in the supercell's most distant force constants. ", "The pure crystal's own force constants and scattering rates were calculated once beforehand, in 304 core-hours, which the runs below leave out.", "VASP prints its BRMIX warning once in a charged cell's first, rough run, since that starts from neutral atoms' density. That one is harmless."]}, "run_times": ["r²SCAN relaxation in VASP, 2 runs (80 to 160 atoms): 425 to 524 s each on 16 vCPUs (AMD EPYC, Intel Xeon).", "r²SCAN force constants in VASP, 3 runs (80 to 160 atoms): 975 to 1,709 s each on 16 vCPUs (AMD EPYC, Intel Xeon).", "the change in the force constants, and the supercell's stability, 4 runs: 1 to 3 s each on 4 vCPUs (AMD EPYC).", "the T-matrix, and the Boltzmann equation in phono3py, 3 runs: 170 to 664 s each on 16 vCPUs (AMD EPYC, Intel Xeon).", "the scattering's phase shifts, for any resonances, 3 runs: 71 to 86 s each on 16 vCPUs (AMD EPYC).", "HSE06 relaxation in VASP (80 atoms): 678 s on 16 vCPUs (AMD EPYC).", "HSE06 force constants in VASP (80 atoms): 3,357 s on 16 vCPUs (AMD EPYC).", "PBEsol relaxation in VASP (80 atoms): 99 s on 16 vCPUs (AMD EPYC).", "PBEsol force constants in VASP (80 atoms): 547 s on 16 vCPUs (AMD EPYC)."]}